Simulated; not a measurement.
{"formula": "LiLaZnAs2", "space_group": "P3m1", "property": "relaxed structure and formation energy", "method": {"name": "r²SCAN", "program": "dft", "known_error": "On compounds other than oxides and halides in our tests, it missed measured formation enthalpies by 0.06 eV per atom and volumes by 1.6% on average. Its competing phases and elements may have used any of our builds. Put on one zero, their energies agreed within 0.13 meV per atom in nine of ten, but about one magnetic run in fifty ended in another state."}, "notes": ["A learned potential took the relaxation's first steps, and DFT finished it. No distortion of lower symmetry was looked for, except any that an order of spins or orbitals brings, so the crystal may be unstable against one.", "The hull is built from a list of measured and predicted phases of these elements, in the same method. Most of those were relaxed by a learned potential and then loosely by DFT, which in a few left the potential's cell as it was.", "A label such as As1 counts that element's sites, in the structure's order.", "Our list of phases has no other structure of this formula, so none was compared."], "values": {"formation_energy_eV_per_atom": -1.091, "energy_above_hull_meV_per_atom": 20, "cohesive_energy_eV_per_atom": 3.64, "band_gap_eV": 0.94, "gap_is_direct": false, "least_direct_gap_eV": 1.23, "density_g_per_cm3": 5.41, "volume_Å3_per_atom": 22.18, "magnetic_order": "none", "dimensions_of_bonding": 3, "is_polar": true, "nearest_neighbours_Å": {"Zn–As": 2.5, "Li–As": 2.57, "La–As": 3.03}, "neighbours": {"Li": "4 As (1 at 2.57 and 3 at 2.60 Å), 3 Zn at 3.00 Å and 3 La at 3.55 Å [LiAs₄ tetrahedron]", "La": "6 As (3 at 3.03 and 3 at 3.09 Å) and 3 Li at 3.55 Å [LaAs₆ octahedron]", "Zn": "4 As (1 at 2.50 and 3 at 2.63 Å) and 3 Li at 3.00 Å [ZnAs₄ tetrahedron]", "As1": "1 Li at 2.57 Å, 3 Zn at 2.63 Å and 3 La at 3.09 Å", "As2": "1 Zn at 2.50 Å, 3 Li at 2.60 Å and 3 La at 3.03 Å"}, "shortest_distances_of_other_pairs_Å": {"La–Zn": 3.68}, "lowest_mixture_of_other_formulas": [{"formula": "LiZnAs", "space_group": "F-43m", "share_of_atoms": 0.6, "formation_energy_eV_per_atom": -0.626, "structure_is_from": "the Materials Project"}, {"formula": "LaAs", "space_group": "Fm-3m", "share_of_atoms": 0.4, "formation_energy_eV_per_atom": -1.838, "structure_is_from": "the Materials Project"}], "energy_above_that_mixture_meV_per_atom": 20}, "structure": {"cell": {"a": 4.284, "c": 6.975}, "sites": [["Li", "1a", 0, 0, 0], ["La", "1b", "1/3", "2/3", 0.3656], ["Zn", "1c", "2/3", "1/3", 0.7572], ["As", "1a", 0, 0, 0.631], ["As", "1c", "2/3", "1/3", 0.115]], "relaxed_in": "r²SCAN", "before_relaxation": {"source": "a calculated one, made by putting other elements into a structure from the Materials Project or the Crystallography Open Database and relaxing it with the learned potential PET-OMat", "space_group": "P3m1", "cell": {"a": 4.317, "c": 6.967}, "sites": [["Li", "1a", 0, 0, 0], ["La", "1b", "1/3", "2/3", 0.365], ["Zn", "1c", "2/3", "1/3", 0.7557], ["As", "1a", 0, 0, 0.6269], ["As", "1c", "2/3", "1/3", 0.1176]]}}, "notes_on_the_results": {"notes": ["Through its 4 As, Li shares edges with 3 La and 3 Zn, and corners with 6 Li (Li–As–Li 111°) and 6 La. Through its 6 As, La shares edges with 3 Li, 6 La and 3 Zn, and corners with 6 Li and 6 Zn. Through its 4 As, Zn shares edges with 3 Li and 3 La, and corners with 6 La and 6 Zn (Zn–As–Zn 109°).", "The formation energy is relative to bcc Li, double hcp La, hcp Zn and black As (not its usual form).", "No moments survive from a start with parallel spins.", "The band gap is indirect, from Γ to L. The least direct gap lies at Γ.", "At its size, the gap in r²SCAN is typically 20 to 40% too narrow, by our tests, and can be under half the real one."]}, "run_times": {"relaxation_and_ground_state": ["The learned potential PET-MAD, first guess at the structure, which DFT may not use (5 atoms): 13 s on 4 vCPUs (AMD EPYC).", "r²SCAN single point, 2 runs (5 atoms): 9 s (108 k-points, spin-polarised) and 11 s (450 k-points) on 4 vCPUs (AMD EPYC).", "r²SCAN relaxation (5 atoms, 108 k-points, 4 steps): 9 s on 4 vCPUs (AMD EPYC).", "r²SCAN single point with band energies, 2 runs (5 atoms, 108 k-points): 8 s (bands at 8 k-points) and 12 s (bands at 70 k-points) on 4 vCPUs (AMD EPYC).", "Together these used 4.1 vCPU-minutes."]}}